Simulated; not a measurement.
{"formula": "Eu2Ni2Al3", "space_group": "C2/m", "property": "relaxed structure and formation energy", "method": {"name": "r²SCAN", "program": "dft", "known_error": "On alloys and other crystals with few anions or none in our tests, it missed measured formation enthalpies by 0.05 eV per atom and volumes by 1.5% on average. Its competing phases and elements may have used any of our builds. Put on one zero, their energies agreed within 0.13 meV per atom in nine of ten, but about one magnetic run in fifty ended in another state."}, "notes": ["A learned potential took the relaxation's first steps, and DFT finished it. No distortion of lower symmetry was looked for, except any that an order of spins or orbitals brings, so the crystal may be unstable against one.", "The hull is built from a list of measured and predicted phases of these elements, in the same method. Most of those were relaxed by a learned potential and then loosely by DFT, which in a few left the potential's cell as it was.", "In our tests the cohesive energies of 22 transition metals missed by 0.4 eV per atom on average, and a compound carries its elements' errors in proportion.", "The states at the Fermi level are averaged over about 0.1 eV.", "A label such as Al1 counts that element's sites, in the structure's order.", "Our list of phases has no other structure of this formula, so none was compared.", "r²SCAN puts Eu's filled 4f levels too high, which narrows the gap of a compound of divalent Eu or closes it, and its volume can be 5% too small.", "r²SCAN can choose the wrong magnetic order in a metal."], "values": {"formation_energy_eV_per_atom": -0.463, "energy_above_hull_meV_per_atom": 41, "cohesive_energy_eV_per_atom": 3.96, "band_gap_eV": 0.0, "states_at_fermi_level_per_eV_per_atom": 0.74, "unenhanced_sommerfeld_coefficient_mJ_per_K2_per_mol_of_atoms": 1.75, "density_g_per_cm3": 6.15, "volume_Å3_per_atom": 19.37, "magnetic_order": "ferromagnetic", "kind_of_order_is_decided_in_this_method": true, "net_moment_μB_per_formula_unit": 14.45, "dimensions_of_bonding": 3, "is_polar": false, "nearest_neighbours_Å": {"Ni–Al": 2.46, "Eu–Ni": 2.87}, "neighbours": {"Eu": "4 Ni (1 at 2.87, 1 at 3.22 and 2 at 3.25 Å), 8 Al at 3.25 to 3.40 Å and 3 Eu (1 at 3.49 and 2 at 3.55 Å)", "Ni": "5 Al (2 at 2.46, 1 at 2.47 and 2 at 2.52 Å), 1 Ni at 2.75 Å and 4 Eu (1 at 2.87, 1 at 3.22 and 2 at 3.25 Å)", "Al1": "4 Ni at 2.46 Å, 2 Al at 2.69 Å and 6 Eu (2 at 3.38 and 4 at 3.40 Å) [icosahedron]", "Al2": "3 Ni (1 at 2.47 and 2 at 2.52 Å), 3 Al (2 at 2.68 and 1 at 2.69 Å) and 5 Eu (2 at 3.25, 1 at 3.26 and 2 at 3.40 Å)"}, "lowest_mixture_of_other_formulas": [{"formula": "EuNi2Al3", "space_group": "Cmcm", "share_of_atoms": 0.857, "formation_energy_eV_per_atom": -0.587, "structure_is_by_analogy": true}, {"formula": "Eu", "share_of_atoms": 0.143}], "energy_above_that_mixture_meV_per_atom": 41}, "structure": {"cell": {"a": 10.802, "b": 4.067, "c": 7.203, "beta": 121.01}, "sites": [["Eu", "4i", 0.3626, 0, 0.2279], ["Ni", "4i", 0.3799, 0, 0.7944], ["Al", "2a", 0, 0, 0], ["Al", "4i", 0.1561, 0, 0.4355]], "relaxed_in": "r²SCAN", "before_relaxation": {"source": "a calculated one from the Alexandria database", "space_group": "C2/m", "cell": {"a": 10.792, "b": 4.072, "c": 7.282, "beta": 120.55}, "sites": [["Eu", "4i", 0.3624, 0, 0.2298], ["Ni", "4i", 0.3776, 0, 0.7943], ["Al", "2a", 0, 0, 0], ["Al", "4i", 0.1537, 0, 0.4356]]}}, "notes_on_the_results": {"notes": ["The formation energy is relative to distorted bcc Eu (antiferromagnetic in r²SCAN), ferromagnetic fcc Ni and fcc Al.", "The relaxed crystal is itself among the listed phases, one from Alexandria."]}, "run_times": {"relaxation_and_ground_state": ["The learned potential PET-OMat, first guess at the structure, which DFT may not use (7 atoms): 8 s on 4 vCPUs (AMD EPYC).", "r²SCAN single point (7 atoms, 72 k-points, spin-polarised): 5 s on 4 vCPUs (AMD EPYC).", "r²SCAN single point, 17 runs (spin-polarised): from 6 s (7 atoms, 400 k-points, light settings) to 46 s (28 atoms, 100 k-points, light settings) on 16 vCPUs, summing to 5.3 min.", "r²SCAN relaxation, 2 runs (spin-polarised): 17 s (7 atoms, 288 k-points, 6 steps) and 25 s (14 atoms, 140 k-points, 5 steps) on 16 vCPUs (Intel Xeon).", "r²SCAN single point with band energies (7 atoms, 672 k-points, bands at 418 k-points, spin-polarised): 30 s on 16 vCPUs (Intel Xeon).", "Together these used 1.7 vCPU-hours."]}}